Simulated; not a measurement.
{"material": "amorphous SiO₂/largely crystalline HfO₂ with an oxide layer of 50% Ca and 50% Pr", "family": "dipole layers between amorphous silica and largely crystalline hafnia", "design": {"dopant": "Pr", "codopant": "Ca", "share": 50}, "added_cations_1e14_per_cm2": {"Ca": 3.63, "Pr": 3.63}, "method": "Learned potentials made this structure. NEP89 quenched the two films, and PET-MAD relaxed them, and then, with every mass set to 25 u, melted the middle of the stack at 5000 K, held it at 3200 K for 4.5 ps, cooled it to 1400 K in 9 ps and then to 100 K, and relaxed it. r²SCAN in our DFT code at 500 eV (PAW, Γ point, dipole correction) then relaxed it for up to 12 steps, towards 0.12 eV/Å. Atoms tagged 0 stayed where the potentials put them, and those tagged 2 moved as one body. The undoped stacks' and crystalline oxides' values were calculated beforehand in our DFT code, with the same PAW files. A threshold shift is the vacuum step of a blank, which is the same stack with a layer of HfO₂, less this stack's. The learned potential is poor for open 4f shells, so it melted La in place of Pr, and only the DFT relaxation tells the two apart. There Pr is trivalent, with its 4f electrons held in the core, so their levels are left out of the gap.", "check_against_measurements": "This method missed its check: for six elements, differences between mean shifts were 0.32 V off, where 0.25 was allowed and predicting no change gives 0.44. That supports a large change's direction, and not its size. The other quantities are unchecked. No measured shift was compared for Ca. No measured shift was compared for Pr.", "limits": "There is no silicon channel, gate metal or fixed charge, and the layer was put at the interface by hand. The potentials have no explicit long-range electrostatics. PET-MAD's energies favour large dipoles more than r²SCAN's do, so it probably exaggerates differences between layers. The slab's free faces can set its gap. The melt's height is fixed by an assumed volume for each oxide, which the added thickness mostly repeats.", "note": "This is one small glass. Its step scatters from glass to glass by 0.6 to 1.2 V, depending on the layer, so only the mean of many is a prediction. A state's shares are as our DFT code divides it among the atoms, and another division would give other shares.", "caution": "Some of these results are doubtful; see the notes after them.", "zero_of_the_shifts": "The blank only adds HfO₂ to HfO₂, which should shift nothing, yet its vacuum step lies 0.26 ± 0.05 V from that of the stack with no layer, for an unknown cause. So the zero of these shifts is unsure by about that much, and those from the blank were mostly more negative than the measured ones.", "threshold_shift_of_all_cells_V": {"mean": -0.807, "standard_error": 0.086, "cells": 125, "mean_from_the_stack_with_no_layer": -0.549}, "r2SCAN": {"vacuum_step_hafnia_less_silica_eV": -0.262, "slab_gap_eV": 3.939, "highest_filled_state_shares": {"O": 0.95, "Si": 0.0, "Hf": 0.02, "Ca": 0.02, "Pr": 0.01}, "lowest_empty_state_shares": {"O": 0.69, "Si": 0.18, "Hf": 0.01, "Ca": 0.03, "Pr": 0.1}, "threshold_shift_V": -1.563, "largest_force_left_eV_per_angstrom": 0.051, "dopants": {"Ca": {"effective_coordination_number": 3.95, "oxygen_bond_angstrom": 2.319, "share_of_its_oxygens_on_Si": 0.64, "share_of_its_oxygens_on_Hf": 0.43}, "Pr": {"effective_coordination_number": 5.76, "oxygen_bond_angstrom": 2.426, "share_of_its_oxygens_on_Si": 0.32, "share_of_its_oxygens_on_Hf": 0.76}}, "Si_O_Si_bridges": 40, "oxygens_on_one_Si": 16, "O_O_bonds": 0}, "structure_from_the_learned_potentials": {"cell_angstrom": [10.5, 10.5, 29.0], "elements": "O Si O O O O O O Si Si O O O Si O O O Si O O Si O O O Si Si O Si Si Si Si O O O O O O Si Si O Si O Si O O O O O Si Si O O O Si O O O Si O O Si O Si O O Si Si O O O O O Hf O O O Hf O O O O O O O O O Hf O Hf O O O O O O O Hf O O O O O Hf O Hf O O O Hf O Hf Hf Hf O O O Hf O Hf Hf O O O Hf Hf O Hf O Hf O O Hf O O O Hf O Hf Hf Hf O Hf O O Ca Pr O Pr O Ca O O O Pr Pr Ca O Ca O O O O", "tags": "110000110001111101010001101100011000100010010101110001001001010101101000212111222211222212122122111221111212222212121111211221222122111112122111111111111111111111", "positions_angstrom": [[3.409, 3.187, 13.736], [0.785, 1.185, 9.279], [7.84, 9.416, 5.637], [8.157, 5.403, 7.426], [1.144, 0.239, 5.883], [3.814, 4.537, 5.624], [6.746, 8.668, 10.207], [6.584, 0.825, 9.752], [5.002, 1.686, 6.159], [2.759, 5.348, 6.586], [5.724, 2.92, 5.413], [6.157, 10.392, 13.283], [4.32, 9.836, 9.629], [4.692, 9.739, 13.21], [5.568, 2.047, 15.219], [5.713, 6.018, 14.236], [7.448, 3.324, 8.934], [6.845, 5.253, 13.303], [1.737, 1.59, 8.005], [3.636, 10.283, 12.069], [8.158, 5.497, 5.798], [0.932, 2.723, 5.685], [3.029, 6.828, 6.005], [5.977, 4.454, 12.153], [0.77, 8.146, 11.34], [9.995, 9.21, 8.689], [10.041, 8.576, 10.187], [2.769, 4.365, 12.883], [6.322, 9.556, 6.203], [4.019, 7.942, 6.621], [8.679, 4.283, 8.476], [5.263, 5.622, 9.975], [9.281, 5.09, 9.718], [1.177, 5.092, 6.485], [6.14, 9.698, 7.82], [0.122, 8.522, 5.64], [5.538, 4.13, 17.57], [4.744, 5.787, 8.483], [5.435, 4.437, 5.868], [9.903, 0.354, 8.738], [4.994, 4.303, 10.927], [5.652, 0.36, 5.542], [0.051, 3.935, 6.263], [3.414, 4.331, 11.33], [9.838, 3.474, 7.658], [5.156, 2.98, 10.052], [8.956, 8.503, 7.676], [1.783, 0.291, 10.262], [3.058, 9.794, 10.62], [6.22, 2.238, 9.073], [4.578, 7.365, 8.057], [5.369, 8.294, 5.789], [9.338, 4.465, 5.309], [4.32, 6.836, 14.023], [8.583, 6.984, 5.398], [2.973, 9.179, 6.53], [0.371, 2.39, 10.243], [1.333, 9.26, 6.487], [5.412, 1.902, 7.704], [2.959, 3.928, 18.518], [9.041, 8.372, 6.054], [3.179, 5.853, 13.391], [1.845, 1.586, 6.386], [0.438, 6.58, 11.493], [5.596, 4.886, 7.43], [2.797, 2.293, 18.13], [5.983, 9.803, 9.435], [3.397, 1.702, 5.976], [2.282, 8.345, 10.682], [3.217, 5.222, 8.169], [0.969, 8.95, 8.044], [6.674, 5.241, 5.169], [6.487, 7.737, 23.405], [1.074, 9.475, 19.751], [10.443, 5.998, 23.778], [1.204, 4.191, 12.557], [6.768, 3.675, 16.102], [1.574, 0.994, 14.449], [2.385, 9.494, 23.825], [5.19, 9.486, 23.774], [2.704, 4.239, 22.001], [10.484, 4.25, 21.815], [9.548, 7.812, 17.802], [6.424, 2.707, 19.712], [2.386, 5.989, 23.819], [7.96, 0.74, 22.014], [6.486, 0.737, 23.401], [7.632, 9.491, 23.831], [4.958, 4.15, 19.481], [10.49, 0.741, 21.818], [6.658, 0.09, 18.588], [10.436, 2.502, 23.769], [2.709, 0.739, 22.01], [1.485, 1.824, 18.946], [5.24, 7.731, 21.816], [7.962, 7.744, 22.02], [10.175, 7.811, 19.68], [10.407, 4.297, 15.468], [0.203, 6.996, 15.303], [5.233, 4.236, 21.809], [2.38, 2.493, 23.82], [2.684, 9.324, 17.167], [5.344, 1.012, 19.681], [9.036, 9.507, 20.048], [1.723, 4.954, 19.715], [10.492, 7.755, 21.825], [9.252, 6.127, 20.24], [7.956, 4.245, 22.008], [3.824, 5.988, 22.292], [7.627, 2.491, 23.82], [9.074, 5.994, 22.304], [1.236, 4.243, 23.398], [10.025, 5.789, 16.72], [5.239, 0.733, 21.814], [0.285, 4.773, 18.357], [5.189, 5.982, 23.77], [2.698, 8.636, 18.958], [9.715, 0.424, 17.783], [5.649, 7.385, 19.695], [3.409, 1.671, 14.985], [5.185, 2.489, 23.767], [3.741, 7.452, 15.367], [7.353, 9.778, 16.005], [1.242, 7.744, 23.408], [1.236, 0.743, 23.403], [4.089, 1.295, 18.074], [3.825, 9.49, 22.297], [7.632, 5.987, 23.829], [9.069, 2.494, 22.295], [9.08, 1.117, 14.049], [10.442, 9.502, 23.789], [3.82, 2.49, 22.29], [3.921, 2.496, 20.274], [7.96, 2.155, 16.324], [4.182, 9.496, 20.094], [7.255, 0.834, 14.759], [1.527, 6.908, 19.306], [6.482, 4.238, 23.397], [8.186, 9.545, 17.866], [9.078, 9.494, 22.309], [2.71, 7.742, 22.013], [10.448, 0.747, 19.623], [9.324, 2.332, 20.185], [6.396, 5.6, 19.785], [8.149, 7.066, 10.64], [1.015, 4.623, 10.251], [4.68, 8.107, 13.045], [10.382, 2.084, 15.91], [2.396, 2.377, 16.542], [10.159, 5.652, 13.563], [7.983, 6.165, 12.656], [6.844, 8.056, 18.334], [3.987, 10.172, 14.644], [5.012, 8.928, 16.647], [8.302, 4.192, 19.253], [1.68, 8.711, 15.083], [3.709, 5.755, 20.218], [0.341, 0.788, 12.617], [7.481, 4.161, 14.273], [4.277, 7.462, 18.312], [0.64, 9.043, 12.653], [8.184, 5.01, 16.964]]}, "structure_after_r2SCAN": {"cell_angstrom": [10.5, 10.5, 29.0], "elements": "O Si O O O O O O Si Si O O O Si O O O Si O O Si O O O Si Si O Si Si Si Si O O O O O O Si Si O Si O Si O O O O O Si Si O O O Si O O O Si O O Si O Si O O Si Si O O O O O Hf O O O Hf O O O O O O O O O Hf O Hf O O O O O O O Hf O O O O O Hf O Hf O O O Hf O Hf Hf Hf O O O Hf O Hf Hf O O O Hf Hf O Hf O Hf O O Hf O O O Hf O Hf Hf Hf O Hf O O Ca Pr O Pr O Ca O O O Pr Pr Ca O Ca O O O O", "tags": "110000110001111101010001101100011000100010010101110001001001010101101000212111222211222212122122111221111212222212121111211221222122111112122111111111111111111111", "positions_angstrom": [[3.304, 3.236, 13.849], [0.774, 1.192, 9.275], [7.84, 9.416, 5.637], [8.157, 5.403, 7.426], [1.144, 0.239, 5.883], [3.814, 4.537, 5.624], [6.802, 8.656, 10.176], [6.586, 0.82, 9.75], [5.002, 1.686, 6.159], [2.759, 5.348, 6.586], [5.724, 2.92, 5.413], [5.995, 10.404, 13.306], [4.337, 9.804, 9.689], [4.516, 9.797, 13.246], [5.353, 1.957, 15.292], [5.611, 6.136, 14.124], [7.448, 3.324, 8.934], [6.724, 5.234, 13.328], [1.737, 1.59, 8.005], [3.526, 10.399, 12.079], [8.158, 5.497, 5.798], [0.932, 2.723, 5.685], [3.029, 6.828, 6.005], [5.905, 4.416, 12.156], [0.742, 8.148, 11.363], [9.995, 9.21, 8.689], [10.043, 8.583, 10.187], [2.706, 4.367, 12.916], [6.322, 9.556, 6.203], [4.019, 7.942, 6.621], [8.679, 4.283, 8.476], [5.2, 5.606, 9.989], [9.28, 5.096, 9.712], [1.177, 5.092, 6.485], [6.14, 9.698, 7.82], [0.122, 8.522, 5.64], [5.249, 4.007, 17.609], [4.744, 5.787, 8.483], [5.435, 4.437, 5.868], [9.903, 0.354, 8.738], [4.932, 4.277, 10.929], [5.652, 0.36, 5.542], [0.051, 3.935, 6.263], [3.355, 4.278, 11.358], [9.838, 3.474, 7.658], [5.13, 2.973, 10.033], [8.956, 8.503, 7.676], [1.769, 0.278, 10.208], [3.032, 9.814, 10.64], [6.216, 2.235, 9.077], [4.578, 7.365, 8.057], [5.369, 8.294, 5.789], [9.338, 4.465, 5.309], [4.193, 6.905, 13.983], [8.583, 6.984, 5.398], [2.973, 9.179, 6.53], [0.343, 2.4, 10.223], [1.333, 9.26, 6.487], [5.412, 1.902, 7.704], [2.64, 3.826, 18.58], [9.041, 8.372, 6.054], [3.072, 5.885, 13.36], [1.845, 1.586, 6.386], [0.373, 6.59, 11.513], [5.596, 4.886, 7.43], [2.504, 2.183, 18.206], [5.993, 9.79, 9.445], [3.397, 1.702, 5.976], [2.256, 8.363, 10.73], [3.217, 5.222, 8.169], [0.969, 8.95, 8.044], [6.674, 5.241, 5.169], [6.148, 7.622, 23.423], [0.729, 9.358, 19.794], [10.104, 5.883, 23.796], [1.141, 4.19, 12.579], [6.51, 3.571, 16.16], [1.378, 1.031, 14.456], [2.046, 9.379, 23.843], [4.85, 9.371, 23.792], [2.364, 4.124, 22.019], [10.145, 4.135, 21.833], [9.164, 7.7, 17.85], [6.09, 2.613, 19.774], [2.046, 5.874, 23.837], [7.62, 0.625, 22.032], [6.146, 0.622, 23.419], [7.292, 9.376, 23.849], [4.64, 4.055, 19.507], [10.151, 0.626, 21.836], [6.319, 0.019, 18.568], [10.096, 2.387, 23.787], [2.37, 0.624, 22.028], [1.161, 1.687, 18.953], [4.901, 7.616, 21.834], [7.623, 7.629, 22.038], [9.84, 7.705, 19.712], [10.119, 4.206, 15.488], [0.012, 6.904, 15.404], [4.894, 4.121, 21.826], [2.04, 2.378, 23.838], [2.312, 9.286, 17.178], [5.043, 0.917, 19.718], [8.691, 9.408, 20.058], [1.39, 4.857, 19.747], [10.153, 7.64, 21.843], [8.941, 6.009, 20.263], [7.617, 4.13, 22.026], [3.484, 5.873, 22.31], [7.287, 2.376, 23.838], [8.735, 5.879, 22.322], [0.896, 4.128, 23.416], [9.747, 5.654, 16.767], [4.899, 0.618, 21.831], [-0.038, 4.604, 18.395], [4.849, 5.867, 23.788], [2.337, 8.543, 18.942], [9.404, 0.311, 17.796], [5.229, 7.289, 19.701], [3.193, 1.676, 15.059], [4.845, 2.374, 23.785], [3.623, 7.484, 15.346], [7.038, 9.674, 16.042], [0.902, 7.629, 23.426], [0.897, 0.628, 23.421], [3.793, 1.173, 18.085], [3.486, 9.375, 22.315], [7.292, 5.872, 23.847], [8.73, 2.379, 22.313], [8.918, 0.985, 14.166], [10.102, 9.387, 23.807], [3.481, 2.375, 22.308], [3.569, 2.361, 20.268], [7.748, 2.079, 16.369], [3.854, 9.352, 20.085], [7.065, 0.753, 14.845], [1.171, 6.799, 19.268], [6.142, 4.123, 23.414], [7.87, 9.43, 17.907], [8.739, 9.379, 22.327], [2.371, 7.627, 22.031], [10.111, 0.639, 19.65], [8.994, 2.22, 20.2], [6.04, 5.523, 19.802], [8.192, 7.057, 10.728], [0.985, 4.616, 10.318], [4.451, 8.182, 12.993], [10.172, 1.96, 16.0], [2.124, 2.322, 16.608], [10.085, 5.602, 13.629], [7.945, 6.052, 12.697], [6.436, 8.016, 18.379], [3.793, 10.189, 14.681], [4.71, 8.996, 16.767], [7.963, 4.11, 19.311], [1.48, 8.606, 15.116], [3.364, 5.677, 20.232], [0.118, 0.748, 12.692], [7.203, 4.124, 14.36], [3.889, 7.368, 18.285], [0.554, 9.024, 12.682], [7.906, 4.902, 17.048]]}, "notes_on_the_results": {"known_limit": "Where our DFT code holds a lanthanide's 4f shell in the core, it uses pslibrary's PAW files with an added f projector. That projector was set by agreement with VASP, so a repeat in VASP isn't wholly independent. "}, "run_times": ["melt and quench of 2 cells with the learned potential PET-MAD, 64 runs (162 atoms): 2,072 to 5,404 s each on 4 vCPUs (AMD EPYC, Intel Xeon).", "r²SCAN relaxation in our DFT code, 126 runs (162 atoms): 146 to 1,388 s each on 16 vCPUs (AMD EPYC, Intel Xeon).", "HSE06 single point in our DFT code, 4 runs (162 atoms): 453 to 1,267 s each on 16 vCPUs (AMD EPYC, Intel Xeon)."]}